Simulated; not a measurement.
{"formula": "MgGeN2", "space_group": "I-42d", "property": "second-order optical susceptibility", "method": {"name": "r²SCAN perturbation theory to third order, for the electrons at low frequency with the ions held", "program": "The DFT code, with our own scripts for the figures over directions", "known_error": "In our tests on 17 crystals with gaps over 1.5 eV in r²SCAN, a main entry was typically 15% from the one measured with infrared light and at worst 3 times it, in NaNO₂, and small entries were far rougher."}, "notes": ["The response has local fields but no excitons, and keeps r²SCAN's own gap, which is about 3.2 eV on its k-mesh, though a mesh can miss the band edges.", "d is half of χ⁽²⁾, in Voigt's notation with x, y and z along a, b and c. Symmetry, and Kleinman's at low frequency, gives the entries that aren't listed, and all change sign in the inverted crystal.", "A powder's d is Kurtz and Perry's root mean square over orientations, which ignores phase matching. The largest d is a size, without its sign.", "Miller's ratio is the powder's d over the cube of the mean linear susceptibility.", "The remaining notes are on the crystal's structure and ground state.", "The gap in r²SCAN is typically 20 to 30% too narrow, by our tests."], "values": {"powder_d_pm_per_V": 3.32, "largest_d_with_pump_and_harmonic_polarised_alike_pm_per_V": 4.53, "light_polarised_for_that_d": "at θ = 55° from z and φ = 45° from x", "d_pm_per_V": {"d14": 3.92}, "refractive_indices_for_light_polarised": {"across c": 2.146, "along c": 2.227}, "miller_ratio_pm_per_V": 0.064}, "structure": {"cell": {"a": 4.681, "c": 8.559}, "sites": [["Mg", "4a", 0, 0, 0], ["Ge", "4b", 0, 0, 0.5], ["N", "8d", 0.2889, 0.25, 0.125]], "relaxed_in": "r²SCAN", "starting_structure": "a calculated one from the Alexandria database"}, "ground_state": {"method": "r²SCAN", "program": "dft", "energy_above_hull_meV_per_atom": 27, "magnetic_order": "none"}, "notes_on_the_results": {"notes": ["The remaining notes are on the crystal's structure and ground state.", "The crystal lies 27 meV per atom above another structure of this formula, one from the Materials Project in space group Pna2_1."]}, "run_times": {"this_property": ["r²SCAN DFPT Raman tensors and χ⁽²⁾ with their ground state (8 atoms, 4×4×4 k-mesh, 7×7×7 k-mesh for the density and further k-points of its own for the field's response): 96 s on 16 vCPUs (Intel Xeon)."]}}